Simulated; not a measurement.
{"formula": "Ag2Al2Te3S", "space_group": "C2", "property": "point defect", "of": {"defect": "Cr on Al's site"}, "method": {"name": "r²SCAN+rVV10 supercell at one k-point, searched from several starting structures in PBEsol, corrected for its size, and set against HSE06's band edges", "program": "VASP 6.6.1, with our DFT code for the band edges and the permittivity, and pydefect 0.10.1 for the correction", "known_error": "Twenty-nine levels of Ti to Cu, nearly all in tetrahedral semiconductors, were 0.2 eV from measured ones on average, but both in gaps of over 3.5 eV were 0.8 too high; formation energies were 0.5 eV off for Schottky and Frenkel pairs, nearly all in halides, and a like calculation of neutral oxygen vacancies was 0.8 eV off."}, "notes": ["Charges from +3 to −3 were calculated, in a supercell of 48 atoms whose images lie 11.5 Å apart. There, at one mean-value k-point, away from Γ, VASP relaxed 41 defect structures with PBEsol, and then, with r²SCAN+rVV10, the best at each charge that the defect held. A relaxation stops, often at its first step in the second functional, once it is predicted to gain under 4 meV more in the first or 8 meV in the second, and that gain is counted. One that runs out of steps may have up to 50 meV left. The size correction (after Kumagai and Oba) uses a static permittivity of 8.9 to 9.5 by axis.", "The remaining notes are on the crystal's structure and ground state.", "r²SCAN+rVV10 puts Cu's and Ag's filled d levels too high, so such a compound's gap is typically 0.6 to 1.1 eV too narrow, and can close."], "caution": "Some of these results are doubtful; see the notes after them.", "values": {"host_band_gap_eV": 2.15, "stable_charges": [1, 0, -1, -2], "transition_levels": [{"charges": "+1/0", "above_valence_band_eV": 0.41, "below_conduction_band_eV": 1.74}, {"charges": "0/-1", "above_valence_band_eV": 1.2, "below_conduction_band_eV": 0.95}, {"charges": "-1/-2", "above_valence_band_eV": 2.06, "below_conduction_band_eV": 0.09}], "formation_energy_with_fermi_level_at_valence_band_top_eV": {"+2": 1.16, "+1": 0.67, "0": 1.08, "-1": 2.29, "-2": 4.35, "-3": 7.44}, "formation_energy_with_fermi_level_in_mid_gap_eV": 1.08, "growth_for_these_energies": {"favours_the_defect": "most", "chemical_potentials_from_elements_at_0_K_eV": {"Cr": -0.77, "Al": -1.1}, "in_equilibrium_with": ["the phases into which the crystal would decompose, in its place", "solid Ag₂Te from the Materials Project", "solid AgAlTe₂ from the Materials Project", "solid AgAlCr₄Te₈ (structure by analogy)"]}, "unpaired_electrons": {"+1": 2, "0": 3, "-1": 4, "-2": 5}, "capture_of_a_carrier": {"charge_before": -1, "captures": "hole", "zero_phonon_line_eV": 1.2, "relaxation_energy_eV": 0.17, "mean_phonon_energy_meV": 25, "huang_rhys_factor": 6.8, "classical_barrier_to_nonradiative_capture_eV": 1.58, "emission_peak_if_radiative_eV": 1.03, "emission_width_at_300_K_eV": 0.23}}, "structure": {"cell": {"a": 12.931, "b": 6.252, "c": 6.12, "beta": 116.75}, "sites": [["Ag", "4c", 0.1121, 0, 0.8313], ["Al", "4c", 0.1183, 0.4647, 0.3849], ["Te", "2a", 0, 0.7032, 0], ["Te", "4c", 0.2476, 0.2207, 0.2635], ["S", "2b", 0, 0.2751, 0.5]], "relaxed_in": "r²SCAN+rVV10", "starting_structure": "a calculated one, made by putting other elements into a structure from the Materials Project or the Crystallography Open Database and relaxing it with the learned potential PET-OMat"}, "ground_state": {"method": "r²SCAN+rVV10", "program": "our DFT code", "energy_above_hull_meV_per_atom": 37, "magnetic_order": "none"}, "notes_on_the_results": {"notes": ["Aligned by the mean electrostatic potential, HSE06's valence-band top lies 0.35 eV below r²SCAN+rVV10's, and its conduction-band bottom 0.12 eV above r²SCAN+rVV10's, whose gap is 1.69 eV with the supercell's settings. These values leave out spin–orbit coupling, which narrows the ground state's gap by 0.09 eV. Unless it is said below, a deep level stays put while those edges move, so its depth changes by that edge's shift.", "At a charge of +1, with two unpaired electrons and 74% of the atoms' spin on one Cr, it has 1 S at 2.26 Å and 3 Te at 2.62 Å, where Al had 1 S at 2.28 Å and 3 Te at 2.61 Å. At a charge of 0, with three unpaired electrons and 86% of the atoms' spin on one Cr, it has 1 S at 2.32 Å and 3 Te at 2.66 Å, where Al had 1 S at 2.28 Å and 3 Te at 2.61 Å. At a charge of −1, with four unpaired electrons and 94% of the atoms' spin on one Cr, it has 1 S at 2.34 Å and 3 Te at 2.69 to 2.76 Å, where Al had 1 S at 2.28 Å and 3 Te at 2.61 Å, and lies 0.3 Å off the site. At a charge of −2, with five unpaired electrons and 94% of the atoms' spin on one Cr, it has 1 S at 2.38 Å and 3 Te at 2.75 Å, where Al had 1 S at 2.28 Å and 3 Te at 2.61 Å, and lies 0.3 Å off the site.", "These energies put the crystal 37 meV per atom above its competing phases of other formulas, so it is taken as level with them, which narrows the chemical potentials' range or fixes them.", "At a charge of −1 the defect can capture a hole from the valence-band top, which frees 1.20 eV. The atoms then move, by 2.9 amu^½ Å in mass-weighted distance, and give 0.17 eV to phonons, so the emission peaks at 1.03 eV. Of that relaxation, 0.05 eV is the correction for the cell's size, mostly for the ions' polarisation beyond it. The motion and its forces are only those within the cell. By the forces that set off that motion, the phonons' mean energy is 25 meV, and so the Huang–Rhys factor is 6.8. That makes the band 0.15 eV wide at half its height in the cold, and 0.23 eV at 300 K. The two states' parabolas cross 1.6 eV up, which is the classical barrier to capture without light. Any error in HSE06's gap passes into these energies. Stiff modes rule the phonons' mean energy, so the Huang–Rhys factor is a lower bound. This isn't the light of a transition within Cr's own d or f shells, which wasn't calculated. In our tests in GaN, this method's emission peaks were 0.15 to 0.9 eV too low.", "Where Cr has a partly filled d or f shell, its levels are less sure, since r²SCAN misplaces such a shell. That near the conduction-band bottom, and at so high a charge, (−1/−2) may not lie in the gap at all, given the error of the correction for the cell's size.", "With the Fermi level at the valence-band top, the formation energy is 2.23 eV at a charge of +3. By these runs that charge is never stable, and in a larger cell the defect may not keep it.", "At a charge of +2 and −3, where it isn't stable, the last carriers may be the band's own, which only so small a cell holds near the defect. The level (−1/−2) lies inside r²SCAN's own conduction band, and would leave the gap if it moved with that edge to HSE06's. Only the nearest neighbours are listed, so longer bonds may be left out."]}, "run_times": {"this_property": ["Our DFT code, r²SCAN single point, 2 runs (8 atoms): 8 s (48 k-points) and 11 s (180 k-points) on 4 vCPUs.", "Our DFT code, r²SCAN single point with band energies, 3 runs (8 atoms): from 8 s (48 k-points, bands at 5 k-points) to 20 s (48 k-points, bands at 106 k-points) on 4 vCPUs, summing to 36 s.", "Our DFT code, HSE06 single point with band energies (8 atoms, 50 k-points, bands at 4 k-points): 2.2 min on 16 vCPUs (AMD EPYC).", "Our DFT code, r²SCAN DFPT Γ-point phonons, permittivity and Born charges with their ground state (8 atoms, 72 k-points, further k-points of its own for the field's response): 76 s on 16 vCPUs (Intel Xeon).", "pydefect, finite-size charge corrections, 44 runs: 2 to 3 s each on 4 vCPUs, summing to 95 s.", "Its runs, timed or not, include those on the perfect crystal, and any on an element, but not those behind its hull of competing phases."]}}